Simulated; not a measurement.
{"formula": "C14H13AgBF4N5", "space_group": "P-1", "property": "relaxed structure and formation energy", "method": {"name": "r²SCAN+rVV10", "program": "dft", "known_error": "On molecular and organic crystals with hydrogen in our tests, none with a Hubbard U, it put 14 formation energies 0.1 eV per atom below their measured enthalpies, and made volumes 5% too small, on average. Its competing phases and elements may have used any of our builds. Put on one zero, their energies agreed within 0.13 meV per atom in nine of ten, but about one magnetic run in fifty ended in another state."}, "notes": ["The hull is built from a list of measured and predicted phases of these elements, in the same method. Most of those were relaxed by a learned potential and then loosely by DFT, which in a few left the potential's cell as it was.", "In our tests the cohesive energies of 22 transition metals missed by 0.4 eV per atom on average, and a compound carries its elements' errors in proportion.", "The formation energy leaves out zero-point energy, which matters with so much hydrogen.", "An organic compound can lie far above the hull and still keep, since its bonds change only over high barriers.", "The groups are judged by their atoms' distances, and leave out bonds to metals.", "A label such as C1 counts that element's sites, in the structure's order.", "Our list of phases has no other structure of this formula, so none was compared.", "r²SCAN+rVV10 puts Cu's and Ag's filled d levels too high, so such a compound's gap is typically 0.6 to 1.1 eV too narrow, and can close."], "values": {"formation_energy_eV_per_atom": -0.368, "energy_above_hull_meV_per_atom": 271, "cohesive_energy_eV_per_atom": 4.98, "band_gap_eV": 2.14, "gap_is_direct": true, "least_direct_gap_eV": 2.14, "density_g_per_cm3": 1.94, "volume_Å3_per_atom": 10.07, "magnetic_order": "none", "covalent_groups_of_non_metals_per_formula_unit": {"BF4": 1, "C12H10N4": 1, "C2H3N": 1}, "dimensions_of_bonding": 2, "is_polar": false, "nearest_neighbours_Å": {"C–H": 1.08, "C–N": 1.16, "C–C": 1.38, "B–F": 1.4, "Ag–N": 2.13}, "neighbours": {"Ag": "3 N (1 at 2.13, 1 at 2.14 and 1 at 2.58 Å, the nearest two 166° apart) and 1 Ag at 2.94 Å [AgN₃, flat, with angles of 94, 98 and 166°]", "B": "4 F (3 at 1.40 and 1 at 1.41 Å)", "C1, C4, C6, C9, C10 and C14": "1 H at 1.08 to 1.09 Å, 1 N at 1.29 to 1.35 Å and 1 C at 1.38 to 1.45 Å (N–C–C 120 to 123°)", "C2 and C12": "3 C at 1.39 to 1.45 Å", "C3, C5, C11 and C13": "1 H at 1.08 Å and 2 C at 1.38 to 1.40 Å (C–C–C 119 to 120°)", "C7": "1 N at 1.16 Å and 1 C at 1.44 Å (N–C–C 180°)", "C8": "3 H at 1.09 Å and 1 C at 1.44 Å", "N1 and N5": "1 C at 1.29 Å and 1 N at 1.38 Å (C–N–N 112°)", "N2 and N4": "2 C at 1.33 to 1.35 Å (119° apart) and 1 Ag at 2.13 to 2.14 Å", "N3": "1 C at 1.16 Å and 1 Ag at 2.58 Å (C–N–Ag 145°)", "H1, H2, H3, H4, H5, H6, H7, H8, H9, H10, H11, H12 and H13": "1 C at 1.08 to 1.09 Å", "F1, F2, F3 and F4": "1 B at 1.40 to 1.41 Å"}, "lowest_mixture_of_other_formulas": [{"formula": "NH4F", "space_group": "P-43m", "share_of_atoms": 0.474, "formation_energy_eV_per_atom": -0.962, "structure_is_from": "our own calculations"}, {"formula": "C", "share_of_atoms": 0.368}, {"formula": "BNH3F3", "space_group": "Pbca", "share_of_atoms": 0.07, "formation_energy_eV_per_atom": -1.88, "structure_is_from": "the Materials Project"}, {"formula": "BN", "space_group": "P6_3/mmc", "share_of_atoms": 0.035, "formation_energy_eV_per_atom": -1.409, "structure_is_from": "the Materials Project"}, {"formula": "N2", "space_group": "P4_2/mnm", "share_of_atoms": 0.026, "formation_energy_eV_per_atom": -0.047, "structure_is_from": "the Materials Project"}, {"formula": "Ag", "share_of_atoms": 0.026}], "energy_above_that_mixture_meV_per_atom": 271}, "structure": {"cell": {"a": 7.238, "b": 9.537, "c": 11.893, "alpha": 74.94, "beta": 75.02, "gamma": 84.24}, "sites": [["Ag", "2i", 0.2096, 0.4817, 0.4755], ["B", "2i", 0.3135, 0.0918, 0.7938], ["C", "2i", 0.0585, 0.3456, 0.0913], ["C", "2i", 0.0947, 0.2878, 0.2094], ["C", "2i", 0.1192, 0.1388, 0.2549], ["C", "2i", 0.1066, 0.3801, 0.2809], ["C", "2i", 0.1455, 0.0886, 0.3701], ["C", "2i", 0.1507, 0.1869, 0.4366], ["C", "2i", 0.2042, 0.7673, 0.2112], ["C", "2i", 0.234, 0.8316, 0.0842], ["C", "2i", 0.3403, 0.7336, 0.5468], ["C", "2i", 0.3565, 0.5144, 0.6847], ["C", "2i", 0.3832, 0.8095, 0.6213], ["C", "2i", 0.4049, 0.5825, 0.7632], ["C", "2i", 0.4148, 0.7339, 0.7312], ["C", "2i", 0.4391, 0.4932, 0.8751], ["N", "2i", 0.0154, 0.4817, 0.057], ["N", "2i", 0.1351, 0.3314, 0.391], ["N", "2i", 0.1801, 0.716, 0.313], ["N", "2i", 0.3231, 0.5889, 0.5792], ["N", "2i", 0.488, 0.5511, 0.9491], ["H", "2i", 0.0676, 0.2716, 0.0335], ["H", "2i", 0.1135, 0.0642, 0.2014], ["H", "2i", 0.0933, 0.4967, 0.2475], ["H", "2i", 0.1022, 0.8875, 0.0654], ["H", "2i", 0.1625, -0.0265, 0.4077], ["H", "2i", 0.1709, 0.1535, 0.5271], ["H", "2i", 0.2757, 0.7475, 0.0342], ["H", "2i", 0.3194, 0.7867, 0.4585], ["H", "2i", 0.3419, 0.3976, 0.7077], ["H", "2i", 0.3483, 0.909, 0.0561], ["H", "2i", 0.3909, 0.9269, 0.5939], ["H", "2i", 0.4202, 0.3764, 0.895], ["H", "2i", 0.448, 0.7906, 0.7911], ["F", "2i", 0.1711, -0.0113, 0.8307], ["F", "2i", 0.2699, 0.1887, 0.8688], ["F", "2i", 0.3211, 0.1694, 0.6745], ["F", "2i", 0.491, 0.0214, 0.8007]], "relaxed_in": "r²SCAN+rVV10", "before_relaxation": {"source": "a measured one from the Crystallography Open Database", "space_group": "P-1", "cell": {"a": 7.529, "b": 9.76, "c": 11.867, "alpha": 75.44, "beta": 74.67, "gamma": 83.66}, "sites": [["Ag", "2i", 0.2139, 0.4824, 0.4749], ["B", "2i", 0.3114, 0.1006, 0.7864], ["C", "2i", 0.0531, 0.3495, 0.0916], ["C", "2i", 0.0908, 0.2917, 0.2101], ["C", "2i", 0.1086, 0.1466, 0.2557], ["C", "2i", 0.1097, 0.3809, 0.2803], ["C", "2i", 0.1393, 0.0985, 0.3691], ["C", "2i", 0.1529, 0.1934, 0.4342], ["C", "2i", 0.2147, 0.7673, 0.2087], ["C", "2i", 0.2476, 0.8419, 0.0826], ["C", "2i", 0.3389, 0.7297, 0.5488], ["C", "2i", 0.3512, 0.5186, 0.6865], ["C", "2i", 0.385, 0.8033, 0.6209], ["C", "2i", 0.4024, 0.5839, 0.7633], ["C", "2i", 0.4168, 0.7307, 0.73], ["C", "2i", 0.4352, 0.4964, 0.8764], ["N", "2i", 0.0157, 0.4822, 0.058], ["N", "2i", 0.1402, 0.3351, 0.3895], ["N", "2i", 0.1908, 0.7081, 0.3067], ["N", "2i", 0.3189, 0.5886, 0.5808], ["N", "2i", 0.4886, 0.5517, 0.9483], ["H", "2i", 0.064, 0.289, 0.043], ["H", "2i", 0.096, 0.085, 0.21], ["H", "2i", 0.099, 0.476, 0.25], ["H", "2i", 0.141, 0.887, 0.069], ["H", "2i", 0.148, 0.007, 0.398], ["H", "2i", 0.174, 0.163, 0.511], ["H", "2i", 0.296, 0.779, 0.033], ["H", "2i", 0.321, 0.773, 0.473], ["H", "2i", 0.334, 0.423, 0.709], ["H", "2i", 0.343, 0.912, 0.062], ["H", "2i", 0.393, 0.902, 0.598], ["H", "2i", 0.414, 0.398, 0.894], ["H", "2i", 0.45, 0.774, 0.777], ["F", "2i", 0.1749, 0.0032, 0.8255], ["F", "2i", 0.2885, 0.186, 0.8668], ["F", "2i", 0.3027, 0.1849, 0.6753], ["F", "2i", 0.4804, 0.0304, 0.7783]]}}, "measured": ["Measured at 123 K: a = 7.529 Å, b = 9.760 Å, c = 11.867 Å, α = 75.44°, β = 74.67° and γ = 83.66° (Kennedy et al., New Journal of Chemistry, 2005; COD 7050091). The relaxed volume is 5.9% smaller. In the measured cell, the relaxed fractional coordinates put every atom but H within 0.29 Å of its measured place, and every H within 0.36 Å. A measured place of H is often rough, above all where it was found with X-rays, which hardly see H and put it too near the atom that it is bonded to."], "notes_on_the_results": {"notes": ["DFT reaches this structure both by itself and after a learned potential has taken the relaxation's first steps. No distortion of lower symmetry was looked for, except any that an order of spins or orbitals brings, so the crystal may be unstable against one.", "Its volume ends 6% smaller than in the measured structure from which it began. The calculation leaves out thermal and zero-point expansion.", "The strongest bonds, judged by their lengths, form layers and separate BF₄ groups, and the shortest contact between those is H–H at 2.05 Å. That joins two of one kind of part, and not parts of different kinds. Between atoms other than H it is C–F at 3.03 Å.", "The formation energy is relative to fcc Ag, α-rhombohedral B, graphite, N₂ molecules, H₂ molecules and F₂ molecules.", "The NH₄F in the mixture lies 11 meV per atom below a measured form, which is in space group P6_3mc (COD 2107259).", "No moments survive from a start with parallel spins.", "The band gap is direct, at the zone-boundary point k = (0, 0.5, 0.5). The conduction bands are as low at a point near k = (−0.06, 0.25, 0.27), to within 0.01 eV. Here k is in the reciprocal axes of the conventional cell."]}, "run_times": {"relaxation_and_ground_state": ["The learned potential PET-MAD, first guess at the structure, which DFT may not use (76 atoms): 68 s on 4 vCPUs (AMD EPYC).", "r²SCAN+rVV10 single point, 2 runs (76 atoms, 18 k-points, spin-polarised): 18 to 21 s each on 16 vCPUs (AMD EPYC).", "r²SCAN+rVV10 relaxation, 3 runs (76 atoms): from 28 s (60 k-points, 2 steps) to 73 s (18 k-points, 18 steps) on 16 vCPUs (AMD EPYC), summing to 2.4 min.", "r²SCAN+rVV10 single point with band energies, 2 runs (76 atoms, 18 k-points): 36 s (bands at 54 k-points) and 40 s (bands at 67 k-points) on 16 vCPUs (AMD EPYC).", "Together these used 74 vCPU-minutes."]}}